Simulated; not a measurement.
{"formula": "BiI2Br", "space_group": "C2/m", "property": "refractive index and optical absorption", "method": {"name": "r²SCAN with spin–orbit coupling, by independent particles, with the shift that would give HSE06's gap without the coupling, and without excitons, local fields or phonons", "program": "dft", "known_error": "In our tests it missed 15 measured gaps of compounds of Tl, Pb or Bi by 0.4 eV on average, mostly too low, and eight refractive indices were 4% too high."}, "notes": ["Each transition is smeared by 0.1 eV, which limits how well an onset is placed.", "Local fields would lower the index and the absorption most for light polarised perpendicular to its layers. In our tests on four layered semiconductors, that index less the one within the layers was 0.2 to 0.6 too high, so a large birefringence may be half the real one, and a small one many times too small or of the wrong sign.", "The remaining notes are on the crystal's structure and ground state.", "Without spin–orbit coupling, the gap in r²SCAN+rVV10 of a compound of Pb, Bi or Po can be far wider than the real one, as it is in PbTe and Bi₂Te₃.", "With spin–orbit coupling a gap in r²SCAN+rVV10 is usually too narrow, so it needn't be nearer the real one than the gap without."], "caution": "Some of these results are doubtful; see the notes after them.", "structure": {"cell": {"a": 7.486, "b": 12.692, "c": 7.314, "beta": 109.47}, "sites": [["Bi", "4g", 0, 0.1646, 0], ["I", "8j", 0.2513, 0.1653, 0.7403], ["Br", "4i", 0.2279, 0, 0.2448]], "relaxed_in": "r²SCAN+rVV10", "starting_structure": "a guess, made by putting other elements into another crystal's structure, and relaxing or resizing it with learned potentials"}, "values": {"refractive_index_at_long_wavelengths": 2.6, "electronic_permittivity": 6.78, "refractive_index_at_589_nm": 3.28, "refractive_index_at_589_nm_by_polarisation": {"at 39° from c": 2.96, "along b": 3.18, "at 19° from a": 3.67}, "birefringence_at_long_wavelengths": 0.244, "birefringence_at_589_nm": 0.705, "abbe_number": null, "onset_of_direct_absorption_at_1_per_μm_eV": 2.1, "onset_above_band_gap_eV": 0.15, "onset_of_direct_absorption_at_10_per_μm_eV": 2.34, "direct_absorption_at_589_nm_per_μm": 1.8, "efficiency_of_an_ideal_solar_cell_0.5_μm_thick_by_direct_absorption_percent": 18.6}, "ground_state": {"method": "r²SCAN+rVV10", "program": "dft", "energy_above_hull_meV_per_atom": 8, "magnetic_order": "none"}, "notes_on_the_results": {"notes": ["Every transition is moved up by 0.40 eV, which without the coupling would make the least direct gap 3.05 eV, as in HSE06. The coupling narrows r²SCAN's least direct gap by 0.94 eV, to 1.70 eV, which the shift makes 2.10 eV. It narrows r²SCAN's band gap by 0.96 eV, and the same change turns the 2.91 eV in HSE06 into 1.95 eV.", "The absorption at 589 nm is rough: near that height above the edge, a sum on this k-mesh without the coupling is up to 70% off the converged absorption. The absorption that is given below without the coupling is the converged one.", "The polarisations' onsets lie close together: their spread, from where one reaches 1 per μm to where all do, is 0.02 eV.", "Up to 9 eV, the mean ε₂, smoothed by 0.1 eV, has peaks of 7.6 at 3.0 eV and 7.5 at 5.0 eV.", "Light of 589 nm lies above the direct gap, so the index there is the real part of a complex one, which we haven't tested and which can change fast with the wavelength. The mean index rises by 0.4957 from 656 to 486 nm, for an Abbe number of 4.6, which doesn't count, since the crystal absorbs at or near those wavelengths.", "Sunlight (AM1.5G) offers 15.7 mA/cm² above the band gap of 1.95 eV, of which a film 500 nm thick on a mirror, with no reflection at its front, absorbs 12.3 by direct transitions. With only the radiative loss of a perfect absorber with that gap, a film's efficiency would be 18.6%.", "Without the coupling, by the same functional and shift, absorption would reach 1 per μm at 3.21 eV, which is 0.30 eV above its band gap of 2.91 eV; the spread between polarisations would be 0.12 eV; the index at 589 nm would be 2.69; the Abbe number would be 8.0; a film's efficiency would be 2.8%."]}, "run_times": {"this_property": ["r²SCAN single point, 2 runs (8 atoms): 10 s (30 k-points) and 24 s (5×5×5 k-mesh) on 4 vCPUs (Intel Xeon).", "r²SCAN single point with band energies, 3 runs (8 atoms, 30 k-points): from 20 s (bands at 40 k-points) to 29 s (bands at 78 k-points) on 4 vCPUs (Intel Xeon), summing to 69 s.", "HSE06 single point with band energies (8 atoms, 30 k-points, bands at 8 k-points): 21 s on 16 vCPUs (Intel Xeon).", "r²SCAN+SOC single point with band energies (8 atoms, 30 k-points, with a search for the band edges over many further k-points): 17 s on 16 vCPUs (Intel Xeon).", "r²SCAN+SOC single point with independent-particle optics (8 atoms, 36 k-points, 972-point k-mesh for the optics, 222 bands): 3.7 min on 16 vCPUs (AMD EPYC).", "r²SCAN single point with independent-particle optics (8 atoms, 36 k-points, 972-point k-mesh for the optics, 111 bands): 32 s on 16 vCPUs (AMD EPYC).", "r²SCAN single point with independent-particle optics (8 atoms, 60 k-points, 30-point k-mesh for the optics, 111 bands, k·p interpolation between the k-points): 84 s on 4 vCPUs (Intel Xeon).", "Together these used 90 vCPU-minutes."]}}